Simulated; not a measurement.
{"formula": "Sr2CaCu6(BO3)6", "space_group": "C2", "property": "electric field gradients and quadrupole couplings", "method": {"name": "r²SCAN+U (U = 3 eV on Cu)", "program": "dft", "known_error": "In our tests on 74 crystals, none a known magnet or with a U, 83 quadrupole couplings lay typically 10% from the measured ones, but small ones can be far off, and in four salts with nearly degenerate d orbitals Fe's Mössbauer splittings were mostly 1.6 to 3 times too large."}, "notes": ["The gradients are for atoms at rest. Vzz is the tensor's principal value of largest size. A coupling is the size of eQVzz/h, for the isotope's tabulated quadrupole moment Q (Stone, IAEA, INDC(NDS)-0833, 2021). A site's number counts its element's sites in the structure's order.", "The gradients are those of the magnetic state, whose order, uneven filling of the orbitals or slight distortion can give a site a gradient or an asymmetry that the structure's symmetry forbids. Where it makes a site's atoms differ, the largest is given. An NQR line leaves out the hyperfine field of that order, which would split it.", "The remaining notes are on the crystal's structure and ground state.", "In our tests on ten oxides and oxychlorides of divalent Cu, the gap in r²SCAN with a U missed measured ones by 0.4 eV on average, and was from 1.0 too narrow to 0.4 too wide.", "r²SCAN+U can choose the wrong magnetic order, or give one to a crystal that really has none."], "caution": "Some of these results are doubtful; see the notes after them.", "values": {"sites": {"Sr1": {"Vzz_1e21_V_per_m2": -1.0, "asymmetry": 0.42, "isotope": "87Sr", "quadrupole_coupling_size_MHz": 7.36, "highest_NQR_line_MHz": 1.21}, "Sr2": {"Vzz_1e21_V_per_m2": -0.75, "asymmetry": 0.24, "isotope": "87Sr", "quadrupole_coupling_size_MHz": 5.54, "highest_NQR_line_MHz": 0.919}, "Sr3": {"Vzz_1e21_V_per_m2": -0.66, "asymmetry": 0.66, "isotope": "87Sr", "quadrupole_coupling_size_MHz": 4.87, "highest_NQR_line_MHz": 0.782}, "Ca": {"Vzz_1e21_V_per_m2": 0.69, "asymmetry": 0.36, "isotope": "43Ca", "quadrupole_coupling_size_MHz": 0.679, "highest_NQR_line_MHz": 0.144}, "Cu1": {"Vzz_1e21_V_per_m2": -8.96, "asymmetry": 0.27, "Vzz_axis": "at 87° to its shortest bond (to O)", "isotope": "63Cu", "quadrupole_coupling_size_MHz": 47.7, "highest_NQR_line_MHz": 24.1}, "Cu2": {"Vzz_1e21_V_per_m2": -9.22, "asymmetry": 0.29, "Vzz_axis": "at 88° to its shortest bond (to O)", "isotope": "63Cu", "quadrupole_coupling_size_MHz": 49.0, "highest_NQR_line_MHz": 24.9}, "Cu3": {"Vzz_1e21_V_per_m2": -8.83, "asymmetry": 0.27, "Vzz_axis": "at 88° to its shortest bond (to O)", "isotope": "63Cu", "quadrupole_coupling_size_MHz": 47.0, "highest_NQR_line_MHz": 23.8}, "Cu4": {"Vzz_1e21_V_per_m2": -9.09, "asymmetry": 0.27, "Vzz_axis": "at 89° to its shortest bond (to O)", "isotope": "63Cu", "quadrupole_coupling_size_MHz": 48.4, "highest_NQR_line_MHz": 24.5}, "Cu5": {"Vzz_1e21_V_per_m2": -8.53, "asymmetry": 0.3, "Vzz_axis": "at 88° to its shortest bond (to O)", "isotope": "63Cu", "quadrupole_coupling_size_MHz": 45.4, "highest_NQR_line_MHz": 23.0}, "Cu6": {"Vzz_1e21_V_per_m2": -8.54, "asymmetry": 0.28, "Vzz_axis": "at 90° to its shortest bond (to O)", "isotope": "63Cu", "quadrupole_coupling_size_MHz": 45.4, "highest_NQR_line_MHz": 23.0}, "B1": {"Vzz_1e21_V_per_m2": 2.6, "asymmetry": 0.06, "isotope": "11B", "quadrupole_coupling_size_MHz": 2.56, "highest_NQR_line_MHz": 1.28}, "B2": {"Vzz_1e21_V_per_m2": 2.59, "asymmetry": 0.06, "isotope": "11B", "quadrupole_coupling_size_MHz": 2.54, "highest_NQR_line_MHz": 1.27}, "B3": {"Vzz_1e21_V_per_m2": 2.6, "asymmetry": 0.07, "isotope": "11B", "quadrupole_coupling_size_MHz": 2.55, "highest_NQR_line_MHz": 1.28}, "B4": {"Vzz_1e21_V_per_m2": 2.59, "asymmetry": 0.04, "isotope": "11B", "quadrupole_coupling_size_MHz": 2.55, "highest_NQR_line_MHz": 1.27}, "B5": {"Vzz_1e21_V_per_m2": 2.6, "asymmetry": 0.05, "isotope": "11B", "quadrupole_coupling_size_MHz": 2.55, "highest_NQR_line_MHz": 1.27}, "B6": {"Vzz_1e21_V_per_m2": 2.6, "asymmetry": 0.04, "isotope": "11B", "quadrupole_coupling_size_MHz": 2.55, "highest_NQR_line_MHz": 1.28}, "O1": {"Vzz_1e21_V_per_m2": 4.55, "asymmetry": 0.55, "isotope": "17O", "quadrupole_coupling_size_MHz": 2.82, "highest_NQR_line_MHz": 0.803}, "O2": {"Vzz_1e21_V_per_m2": 2.91, "asymmetry": 0.91, "isotope": "17O", "quadrupole_coupling_size_MHz": 1.8, "highest_NQR_line_MHz": 0.484}, "O3": {"Vzz_1e21_V_per_m2": -2.91, "asymmetry": 0.95, "isotope": "17O", "quadrupole_coupling_size_MHz": 1.8, "highest_NQR_line_MHz": 0.481}, "O4": {"Vzz_1e21_V_per_m2": 3.14, "asymmetry": 0.97, "isotope": "17O", "quadrupole_coupling_size_MHz": 1.94, "highest_NQR_line_MHz": 0.516}, "O5": {"Vzz_1e21_V_per_m2": 4.53, "asymmetry": 0.55, "isotope": "17O", "quadrupole_coupling_size_MHz": 2.81, "highest_NQR_line_MHz": 0.8}, "O6": {"Vzz_1e21_V_per_m2": 2.95, "asymmetry": 0.88, "isotope": "17O", "quadrupole_coupling_size_MHz": 1.82, "highest_NQR_line_MHz": 0.492}, "O7": {"Vzz_1e21_V_per_m2": 3.12, "asymmetry": 0.95, "isotope": "17O", "quadrupole_coupling_size_MHz": 1.93, "highest_NQR_line_MHz": 0.514}, "O8": {"Vzz_1e21_V_per_m2": 4.55, "asymmetry": 0.54, "isotope": "17O", "quadrupole_coupling_size_MHz": 2.82, "highest_NQR_line_MHz": 0.804}, "O9": {"Vzz_1e21_V_per_m2": 3.15, "asymmetry": 0.95, "isotope": "17O", "quadrupole_coupling_size_MHz": 1.95, "highest_NQR_line_MHz": 0.52}, "O10": {"Vzz_1e21_V_per_m2": -2.99, "asymmetry": 0.92, "isotope": "17O", "quadrupole_coupling_size_MHz": 1.85, "highest_NQR_line_MHz": 0.496}, "O11": {"Vzz_1e21_V_per_m2": -2.96, "asymmetry": 0.99, "isotope": "17O", "quadrupole_coupling_size_MHz": 1.83, "highest_NQR_line_MHz": 0.486}, "O12": {"Vzz_1e21_V_per_m2": 4.61, "asymmetry": 0.56, "isotope": "17O", "quadrupole_coupling_size_MHz": 2.85, "highest_NQR_line_MHz": 0.812}, "O13": {"Vzz_1e21_V_per_m2": 4.53, "asymmetry": 0.51, "isotope": "17O", "quadrupole_coupling_size_MHz": 2.81, "highest_NQR_line_MHz": 0.805}, "O14": {"Vzz_1e21_V_per_m2": -2.93, "asymmetry": 0.95, "isotope": "17O", "quadrupole_coupling_size_MHz": 1.82, "highest_NQR_line_MHz": 0.484}, "O15": {"Vzz_1e21_V_per_m2": 3.03, "asymmetry": 0.83, "isotope": "17O", "quadrupole_coupling_size_MHz": 1.88, "highest_NQR_line_MHz": 0.511}, "O16": {"Vzz_1e21_V_per_m2": 4.62, "asymmetry": 0.53, "isotope": "17O", "quadrupole_coupling_size_MHz": 2.86, "highest_NQR_line_MHz": 0.817}, "O17": {"Vzz_1e21_V_per_m2": 2.95, "asymmetry": 0.87, "isotope": "17O", "quadrupole_coupling_size_MHz": 1.83, "highest_NQR_line_MHz": 0.494}, "O18": {"Vzz_1e21_V_per_m2": 3.14, "asymmetry": 0.96, "isotope": "17O", "quadrupole_coupling_size_MHz": 1.95, "highest_NQR_line_MHz": 0.518}}}, "structure": {"cell": {"a": 11.128, "b": 8.953, "c": 15.888, "beta": 91.87}, "sites": [["Sr", "2a", 0, 0.0007, 0], ["Sr", "2b", 0, 0.5002, 0.5], ["Sr", "4c", 0.1694, -0.0001, 0.8304], ["Ca", "4c", 0.1659, 0.5006, 0.3352], ["Cu", "4c", 0.0088, 0.1135, 0.6069], ["Cu", "4c", 0.0236, 0.3866, 0.8597], ["Cu", "4c", 0.147, 0.8862, 0.4696], ["Cu", "4c", 0.1605, 0.6137, 0.7231], ["Cu", "4c", 0.1751, 0.6151, 0.9402], ["Cu", "4c", 0.1836, 0.8852, 0.202], ["B", "4c", 0.0467, 0.7047, 0.1591], ["B", "4c", 0.0553, 0.7934, 0.6472], ["B", "4c", 0.1136, 0.2932, 0.6828], ["B", "4c", 0.1145, 0.2071, 0.184], ["B", "4c", 0.2161, 0.2064, 0.4868], ["B", "4c", 0.2234, 0.2954, 0.9806], ["O", "4c", 0.0008, 0.8989, 0.4018], ["O", "4c", 0.0099, 0.1743, 0.1388], ["O", "4c", 0.0174, 0.3268, 0.6293], ["O", "4c", 0.0231, 0.6442, 0.6452], ["O", "4c", 0.0385, 0.6007, 0.8622], ["O", "4c", 0.0327, 0.8541, 0.1397], ["O", "4c", 0.1288, 0.3564, 0.204], ["O", "4c", 0.1316, 0.1008, 0.4669], ["O", "4c", 0.1461, 0.1442, 0.6848], ["O", "4c", 0.152, 0.8268, 0.7003], ["O", "4c", 0.1512, 0.6707, 0.2039], ["O", "4c", 0.1688, 0.4005, 0.9303], ["O", "4c", 0.1687, 0.3987, 0.7325], ["O", "4c", 0.1795, 0.6728, 0.468], ["O", "4c", 0.1856, 0.8287, 0.9615], ["O", "4c", 0.1986, 0.1007, 0.2035], ["O", "4c", 0.1956, 0.1456, 0.9755], ["O", "4c", 0.2019, 0.3557, 0.4665]], "relaxed_in": "r²SCAN+U (U = 3 eV on Cu)", "starting_structure": "a calculated one from the Materials Project"}, "ground_state": {"method": "r²SCAN+U", "program": "dft", "energy_above_hull_meV_per_atom": 32, "magnetic_order": "ferrimagnetic"}, "notes_on_the_results": {"notes": ["By Löwdin's projections, Cu1's d orbitals hold 9.30 electrons, and dxy + dx²−y² − (dxz + dyz)/2 − dz² is −0.61, with z along the axis of Vzz; Cu2's d orbitals hold 9.30 electrons, and dxy + dx²−y² − (dxz + dyz)/2 − dz² is −0.61, with z along the axis of Vzz; Cu4's d orbitals hold 9.30 electrons, and dxy + dx²−y² − (dxz + dyz)/2 − dz² is −0.61, with z along the axis of Vzz. These counts move charge from anions to cations, so they compare only between sites with like neighbours, and to about 0.03 electron. A positive imbalance makes Vzz more positive, but uneven p orbitals, which aren't counted, often outweigh it.", "Where the asymmetry is near 1, Vzz's sign and axis say little.", "The remaining notes are on the crystal's structure and ground state.", "Its opposed Cu moments are equal, as in an antiferromagnet, and it counts as ferrimagnetic only because no symmetry relates their sites.", "The electrons with a U may settle in several states, and this is the lowest that a search found in this cell."]}, "run_times": {"this_property": ["r²SCAN+U single point with electric field gradients (66 atoms, 64 k-points, spin-polarised): 7.4 min on 16 vCPUs (Intel Xeon).", "r²SCAN+U single point (66 atoms, 64 k-points, spin-polarised): 9.7 min on 16 vCPUs (Intel Xeon).", "Together these used 4.6 vCPU-hours."]}}